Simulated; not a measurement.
{"formula": "NdAsO4", "space_group": "P2_1/c", "property": "infrared spectrum", "method": {"name": "r²SCAN, from the harmonic vibrations at Γ and the Born charges", "program": "our DFT code", "known_error": "In our tests of r²SCAN on 200 measured infrared and Raman lines of 41 crystals, half of the frequencies were within 1.6% and nine in ten within 7%, soft ones worst, but no intensity was compared with a measurement; none of those tests used our PAW files with 4f in the core."}, "notes": ["By symmetry, the optical modes are 18Ag + 18Bg, seen in Raman spectra alone; and 17Au + 16Bu, seen in infrared spectra alone.", "Only a few kinds of bond are examined in naming a mode's motion, so it may also stretch others.", "The lines are at their harmonic, transverse frequencies. Stability away from Γ wasn't calculated. Intensities are areas, averaged over directions and for a mole of the formula as it's written. A relative one has the largest as 100, and is null where symmetry forbids the line. Brackets give the direction of the field that is absorbed. Only the main shares of the kinetic energy are given.", "The remaining notes are on the crystal's structure and ground state.", "A real form can lie above another if it is made at high pressure or temperature. DFT can also misrank two forms, as r²SCAN puts rutile above anatase, and hcp Co above bcc.", "Nd is calculated as trivalent, with its 4f electrons held in the core, so their moment and levels are left out. Its PAW file is pslibrary's, regenerated with an added f projector that was set by agreement with VASP.", "The gap in r²SCAN is usually too narrow, but the 4f levels that are left out, above all Pr's and Tb's, can really lie inside a wide gap, and make the real one narrower still."], "caution": "Some of these results are doubtful; see the notes after them.", "values": {"infrared_active_lines": 33, "strongest_line_cm-1": 783, "its_intensity_km_per_mol": 649, "total_intensity_km_per_mol": 3792, "highest_polar_longitudinal_frequency_cm-1": 921, "lines": [{"frequency_cm-1": 72, "symmetry": "Bg", "relative_intensity": null, "raman_active": true, "kinetic_energy": "Nd 61%, O 32%"}, {"frequency_cm-1": 81, "symmetry": "Ag", "relative_intensity": null, "raman_active": true, "kinetic_energy": "Nd 75%"}, {"frequency_cm-1": 83, "symmetry": "Au (∥ b)", "relative_intensity": 0, "raman_active": false, "kinetic_energy": "Nd 78%"}, {"frequency_cm-1": 86, "symmetry": "Bu (⊥ b)", "relative_intensity": 6, "raman_active": false, "kinetic_energy": "Nd 54%, O 24%, As 22%"}, {"frequency_cm-1": 99, "symmetry": "Ag", "relative_intensity": null, "raman_active": true, "kinetic_energy": "Nd 64%, As 22%"}, {"frequency_cm-1": 107, "symmetry": "Bg", "relative_intensity": null, "raman_active": true, "kinetic_energy": "O 42%, Nd 36%, As 22%"}, {"frequency_cm-1": 111, "symmetry": "Au (∥ b)", "relative_intensity": 0, "raman_active": false, "kinetic_energy": "Nd 80%, O 17%"}, {"frequency_cm-1": 123, "symmetry": "Ag", "relative_intensity": null, "raman_active": true, "kinetic_energy": "Nd 83%"}, {"frequency_cm-1": 124, "symmetry": "Bg", "relative_intensity": null, "raman_active": true, "kinetic_energy": "Nd 66%, As 26%"}, {"frequency_cm-1": 133, "symmetry": "Bg", "relative_intensity": null, "raman_active": true, "kinetic_energy": "Nd 62%, O 27%"}, {"frequency_cm-1": 139, "symmetry": "Au (∥ b)", "relative_intensity": 2, "raman_active": false, "kinetic_energy": "O 56%, As 39%", "motion": "shifts AsO₄ groups"}, {"frequency_cm-1": 144, "symmetry": "Ag", "relative_intensity": null, "raman_active": true, "kinetic_energy": "O 51%, As 39%", "motion": "shifts AsO₄ groups"}, {"frequency_cm-1": 146, "symmetry": "Bu (⊥ b)", "relative_intensity": 14, "raman_active": false, "kinetic_energy": "O 64%, Nd 25%"}, {"frequency_cm-1": 158, "symmetry": "Ag", "relative_intensity": null, "raman_active": true, "kinetic_energy": "O 40%, As 36%, Nd 24%", "motion": "shifts AsO₄ groups"}, {"frequency_cm-1": 160, "symmetry": "Bu (⊥ b)", "relative_intensity": 18, "raman_active": false, "kinetic_energy": "O 55%, As 24%, Nd 22%"}, {"frequency_cm-1": 161, "symmetry": "Bg", "relative_intensity": null, "raman_active": true, "kinetic_energy": "O 91%", "motion": "turns AsO₄ groups"}, {"frequency_cm-1": 162, "symmetry": "Au (∥ b)", "relative_intensity": 4, "raman_active": false, "kinetic_energy": "O 52%, As 27%, Nd 21%", "motion": "shifts AsO₄ groups"}, {"frequency_cm-1": 162, "symmetry": "Ag", "relative_intensity": null, "raman_active": true, "kinetic_energy": "O 61%, Nd 23%, As 16%"}, {"frequency_cm-1": 179, "symmetry": "Bu (⊥ b)", "relative_intensity": 12, "raman_active": false, "kinetic_energy": "As 42%, Nd 31%, O 27%", "motion": "shifts AsO₄ groups"}, {"frequency_cm-1": 187, "symmetry": "Bu (⊥ b)", "relative_intensity": 28, "raman_active": false, "kinetic_energy": "Nd 47%, O 45%"}, {"frequency_cm-1": 187, "symmetry": "Bg", "relative_intensity": null, "raman_active": true, "kinetic_energy": "As 41%, O 39%, Nd 20%", "motion": "shifts AsO₄ groups"}, {"frequency_cm-1": 188, "symmetry": "Au (∥ b)", "relative_intensity": 25, "raman_active": false, "kinetic_energy": "Nd 38%, O 33%, As 29%"}, {"frequency_cm-1": 199, "symmetry": "Ag", "relative_intensity": null, "raman_active": true, "kinetic_energy": "O 58%, As 35%"}, {"frequency_cm-1": 211, "symmetry": "Bg", "relative_intensity": null, "raman_active": true, "kinetic_energy": "O 38%, Nd 32%, As 31%", "motion": "stretches Nd–O"}, {"frequency_cm-1": 220, "symmetry": "Bg", "relative_intensity": null, "raman_active": true, "kinetic_energy": "O 59%, As 33%"}, {"frequency_cm-1": 223, "symmetry": "Au (∥ b)", "relative_intensity": 0, "raman_active": false, "kinetic_energy": "O 71%, Nd 17%", "motion": "turns AsO₄ groups"}, {"frequency_cm-1": 229, "symmetry": "Bu (⊥ b)", "relative_intensity": 5, "raman_active": false, "kinetic_energy": "O 78%", "motion": "turns AsO₄ groups"}, {"frequency_cm-1": 234, "symmetry": "Au (∥ b)", "relative_intensity": 0, "raman_active": false, "kinetic_energy": "O 81%, As 17%", "motion": "turns AsO₄ groups"}, {"frequency_cm-1": 239, "symmetry": "Ag", "relative_intensity": null, "raman_active": true, "kinetic_energy": "O 79%", "motion": "turns AsO₄ groups"}, {"frequency_cm-1": 254, "symmetry": "Bu (⊥ b)", "relative_intensity": 1, "raman_active": false, "kinetic_energy": "O 93%"}, {"frequency_cm-1": 259, "symmetry": "Bg", "relative_intensity": null, "raman_active": true, "kinetic_energy": "O 77%", "motion": "turns AsO₄ groups"}, {"frequency_cm-1": 264, "symmetry": "Au (∥ b)", "relative_intensity": 0, "raman_active": false, "kinetic_energy": "O 86%", "motion": "turns AsO₄ groups"}, {"frequency_cm-1": 283, "symmetry": "Ag", "relative_intensity": null, "raman_active": true, "kinetic_energy": "O 98%", "motion": "turns AsO₄ groups"}, {"frequency_cm-1": 300, "symmetry": "Au (∥ b)", "relative_intensity": 0, "raman_active": false, "kinetic_energy": "O 82%, As 15%", "motion": "bends AsO₄ groups"}, {"frequency_cm-1": 323, "symmetry": "Bg", "relative_intensity": null, "raman_active": true, "kinetic_energy": "O 98%", "motion": "bends AsO₄ groups"}, {"frequency_cm-1": 329, "symmetry": "Bu (⊥ b)", "relative_intensity": 5, "raman_active": false, "kinetic_energy": "O 93%", "motion": "stretches Nd–O"}, {"frequency_cm-1": 333, "symmetry": "Ag", "relative_intensity": null, "raman_active": true, "kinetic_energy": "O 85%", "motion": "bends AsO₄ groups"}, {"frequency_cm-1": 342, "symmetry": "Au (∥ b)", "relative_intensity": 37, "raman_active": false, "kinetic_energy": "O 78%, As 21%", "motion": "bends AsO₄ groups"}, {"frequency_cm-1": 364, "symmetry": "Ag", "relative_intensity": null, "raman_active": true, "kinetic_energy": "O 87%", "motion": "bends AsO₄ groups"}, {"frequency_cm-1": 382, "symmetry": "Bu (⊥ b)", "relative_intensity": 30, "raman_active": false, "kinetic_energy": "O 80%, As 19%", "motion": "bends AsO₄ groups"}, {"frequency_cm-1": 399, "symmetry": "Ag", "relative_intensity": null, "raman_active": true, "kinetic_energy": "O 92%", "motion": "bends AsO₄ groups"}, {"frequency_cm-1": 410, "symmetry": "Bu (⊥ b)", "relative_intensity": 37, "raman_active": false, "kinetic_energy": "O 81%, As 18%", "motion": "bends AsO₄ groups"}, {"frequency_cm-1": 414, "symmetry": "Bg", "relative_intensity": null, "raman_active": true, "kinetic_energy": "O 86%", "motion": "bends AsO₄ groups"}, {"frequency_cm-1": 415, "symmetry": "Au (∥ b)", "relative_intensity": 4, "raman_active": false, "kinetic_energy": "O 92%", "motion": "bends AsO₄ groups"}, {"frequency_cm-1": 421, "symmetry": "Ag", "relative_intensity": null, "raman_active": true, "kinetic_energy": "O 88%", "motion": "bends AsO₄ groups"}, {"frequency_cm-1": 429, "symmetry": "Bg", "relative_intensity": null, "raman_active": true, "kinetic_energy": "O 85%", "motion": "bends AsO₄ groups"}, {"frequency_cm-1": 442, "symmetry": "Au (∥ b)", "relative_intensity": 9, "raman_active": false, "kinetic_energy": "O 93%", "motion": "bends AsO₄ groups"}, {"frequency_cm-1": 445, "symmetry": "Bu (⊥ b)", "relative_intensity": 49, "raman_active": false, "kinetic_energy": "O 78%, As 21%", "motion": "bends AsO₄ groups"}, {"frequency_cm-1": 447, "symmetry": "Bg", "relative_intensity": null, "raman_active": true, "kinetic_energy": "O 85%", "motion": "bends AsO₄ groups"}, {"frequency_cm-1": 462, "symmetry": "Bu (⊥ b)", "relative_intensity": 14, "raman_active": false, "kinetic_energy": "O 92%", "motion": "bends AsO₄ groups"}, {"frequency_cm-1": 465, "symmetry": "Ag", "relative_intensity": null, "raman_active": true, "kinetic_energy": "O 76%, As 23%", "motion": "bends AsO₄ groups"}, {"frequency_cm-1": 489, "symmetry": "Bg", "relative_intensity": null, "raman_active": true, "kinetic_energy": "O 90%", "motion": "bends AsO₄ groups"}, {"frequency_cm-1": 492, "symmetry": "Au (∥ b)", "relative_intensity": 0, "raman_active": false, "kinetic_energy": "O 82%, As 17%", "motion": "bends AsO₄ groups"}, {"frequency_cm-1": 783, "symmetry": "Au (∥ b)", "relative_intensity": 100, "raman_active": false, "kinetic_energy": "O 81%, As 19%", "motion": "stretches As–O antisymmetrically"}, {"frequency_cm-1": 798, "symmetry": "Bu (⊥ b)", "relative_intensity": 16, "raman_active": false, "kinetic_energy": "O 82%, As 18%", "motion": "stretches As–O antisymmetrically"}, {"frequency_cm-1": 804, "symmetry": "Ag", "relative_intensity": null, "raman_active": true, "kinetic_energy": "O 82%, As 18%", "motion": "stretches As–O antisymmetrically"}, {"frequency_cm-1": 810, "symmetry": "Bu (⊥ b)", "relative_intensity": 87, "raman_active": false, "kinetic_energy": "O 83%, As 17%", "motion": "stretches As–O antisymmetrically"}, {"frequency_cm-1": 815, "symmetry": "Au (∥ b)", "relative_intensity": 3, "raman_active": false, "kinetic_energy": "O 81%, As 19%", "motion": "stretches As–O antisymmetrically"}, {"frequency_cm-1": 817, "symmetry": "Ag", "relative_intensity": null, "raman_active": true, "kinetic_energy": "O 84%, As 16%", "motion": "stretches As–O antisymmetrically"}, {"frequency_cm-1": 821, "symmetry": "Bg", "relative_intensity": null, "raman_active": true, "kinetic_energy": "O 83%, As 17%", "motion": "stretches As–O antisymmetrically"}, {"frequency_cm-1": 841, "symmetry": "Bu (⊥ b)", "relative_intensity": 9, "raman_active": false, "kinetic_energy": "O 97%", "motion": "stretches As–O"}, {"frequency_cm-1": 842, "symmetry": "Au (∥ b)", "relative_intensity": 3, "raman_active": false, "kinetic_energy": "O 98%", "motion": "stretches As–O symmetrically"}, {"frequency_cm-1": 843, "symmetry": "Bg", "relative_intensity": null, "raman_active": true, "kinetic_energy": "O 89%", "motion": "stretches As–O"}, {"frequency_cm-1": 844, "symmetry": "Ag", "relative_intensity": null, "raman_active": true, "kinetic_energy": "O 87%", "motion": "stretches As–O"}, {"frequency_cm-1": 849, "symmetry": "Bg", "relative_intensity": null, "raman_active": true, "kinetic_energy": "O 85%, As 15%", "motion": "stretches As–O antisymmetrically"}, {"frequency_cm-1": 862, "symmetry": "Bu (⊥ b)", "relative_intensity": 64, "raman_active": false, "kinetic_energy": "O 84%, As 16%", "motion": "stretches As–O antisymmetrically"}, {"frequency_cm-1": 864, "symmetry": "Ag", "relative_intensity": null, "raman_active": true, "kinetic_energy": "O 94%", "motion": "stretches As–O"}, {"frequency_cm-1": 876, "symmetry": "Bg", "relative_intensity": null, "raman_active": true, "kinetic_energy": "O 86%", "motion": "stretches As–O"}, {"frequency_cm-1": 878, "symmetry": "Au (∥ b)", "relative_intensity": 1, "raman_active": false, "kinetic_energy": "O 83%, As 17%", "motion": "stretches As–O antisymmetrically"}]}, "structure": {"cell": {"a": 6.692, "b": 7.127, "c": 8.307, "beta": 126.28}, "sites": [["Nd", "4e", 0.1849, 0.1519, 0.2811], ["As", "4e", 0.3106, 0.6619, 0.1975], ["O", "4e", 0.1075, 0.6573, 0.6084], ["O", "4e", 0.1731, 0.0038, 0.7463], ["O", "4e", 0.3483, 0.6064, 0.0191], ["O", "4e", 0.3931, 0.212, 0.1154]], "relaxed_in": "r²SCAN", "starting_structure": "a calculated one from the Materials Project"}, "ground_state": {"method": "r²SCAN", "program": "our DFT code", "energy_above_hull_meV_per_atom": 9, "magnetic_order_without_4f_moments": "none"}, "notes_on_the_results": {"notes": ["The second strongest line, at 810 cm⁻¹, is 87% as strong as the strongest, so a small error could make them change places.", "The Born charges, as means over directions and each element's atoms, are 4.15 for Nd, 3.55 for As and −1.92 for O. A line's dipole needn't follow from the mean Born charges, since their principal values run from −2.71 to −1.08 for O.", "The remaining notes are on the crystal's structure and ground state.", "The crystal lies 9 meV per atom above another structure of this formula, one from the Materials Project in space group I4_1/a."]}, "run_times": {"this_property": ["Our DFT code, r²SCAN DFPT Γ-point phonons, permittivity and Born charges with their ground state (24 atoms, 36 k-points, 4×4×4 k-mesh for the field's response in a reduced basis): 34 min on 4 vCPUs (AMD EPYC 9R45)."]}}